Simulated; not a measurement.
{"formula": "Mn6TiO12", "space_group": "P-1", "property": "effective masses", "method": {"name": "r²SCAN+U without spin–orbit coupling or phonons, as the bare bands' conductivity masses, averaged over each edge's carriers at 300 K", "program": "The DFT code and BoltzTraP2 26.3.1"}, "notes": ["A carrier's mass is the harmonic mean over directions.", "The distance to the next band is the least at one k-point, among the states within 0.1 eV of the edge.", "A density-of-states mass is that of one band with both spins which would hold as many carriers.", "The moments are held in their order, which a real crystal may have lost at 300 K. Another order, even of nearly the same energy, can halve or double a heavy mass.", "These masses can depend strongly on the U, and with the same U two codes differed by a quarter in one of our tests. Real carriers in such a crystal may hop as small polarons, which are left out.", "Coordinates of k are in the reciprocal axes of the conventional cell.", "The remaining notes are on the crystal's structure and ground state.", "In our tests on oxides, the gap in r²SCAN with a U missed measured ones by 0.5 eV on average, and was about as often too wide as too narrow.", "r²SCAN+U can choose the wrong magnetic order, or give one to a crystal that really has none.", "With a U, an order of the d orbitals can distort a crystal far more than it really does."], "caution": "Some of these results are doubtful; see the notes after them.", "structure": {"cell": {"a": 5.718, "b": 5.901, "c": 6.039, "alpha": 100.04, "beta": 100.22, "gamma": 101.28}, "sites": [["Mn", "2i", 0.1353, 0.3084, 0.587], ["Mn", "2i", 0.2779, 0.6275, 0.0968], ["Mn", "2i", 0.3856, 0.8522, 0.646], ["Ti", "1a", 0, 0, 0], ["O", "2i", 0.0713, 0.8966, 0.6932], ["O", "2i", 0.1123, 0.3128, 0.9737], ["O", "2i", 0.1716, 0.6141, 0.3905], ["O", "2i", 0.3323, 0.9626, 0.1283], ["O", "2i", 0.3738, 0.5947, 0.7978], ["O", "2i", 0.3987, 0.1652, 0.5585]], "relaxed_in": "r²SCAN+U (U = 1.7 eV on Mn and 1.4 eV on Ti)", "starting_structure": "a calculated one from the Alexandria database"}, "values": {"electron_mass_mₑ": 2.1, "electron_masses_by_direction_mₑ": {"at 21° from [101]": 1.4, "at 6° from [1−1−1]": 2.3, "at 10° from [110]": 3.4}, "electron_density_of_states_mass_mₑ": 1.3, "effective_density_of_conduction_states_at_300_K_per_cm3": 3.9e+19, "conduction_bottom_at": "zone-boundary point k = (0.5, −0.5, 0)", "distance_to_the_next_conduction_band_of_its_spin_eV": 0.38, "distance_to_the_conduction_bottom_of_the_other_spin_eV": 1.69, "hole_mass_mₑ": 3.6, "hole_masses_by_direction_mₑ": {"at 13° from [111]": 1.9, "at 14° from b": 5.2, "at 4° from [10−1]": 9.6}, "hole_density_of_states_mass_mₑ": 4.2, "effective_density_of_valence_states_at_300_K_per_cm3": 2.1e+20, "valence_top_at": "zone-boundary point k = (−0.5, 0.5, 0.5)", "distance_to_the_next_valence_band_of_its_spin_eV": 0.1, "distance_to_the_valence_top_of_the_other_spin_eV": 0.96}, "ground_state": {"method": "r²SCAN+U", "program": "dft", "energy_above_hull_meV_per_atom": 85, "magnetic_order": "ferromagnetic"}, "notes_on_the_results": {"notes": ["The gap of these bands, 0.66 eV, is well under HSE06's, 1.86, but HSE06 can overstate the gaps of such compounds, so either may be the nearer.", "The remaining notes are on the crystal's structure and ground state.", "The crystal's relaxation began in space group R-3 with 19 atoms in the primitive cell, and didn't keep that symmetry.", "The gap depends on the magnetic order: on the k-points of the final runs in r²SCAN+U, an order with opposed spins at +13.8 meV per Mn has a gap about 0.4 eV wider than the given order's."], "on_the_method": {"known_error": "We have no test on magnets or on bands as narrow as its holes', whose masses depend strongly on the functional and the U, and whose real carriers often hop as small polarons."}}, "run_times": {"this_property": ["r²SCAN+U single point with band energies, 4 runs (19 atoms, 210 k-points, spin-polarised): from 61 s (bands at 158 k-points) to 74 s (bands at 320 k-points) on 16 vCPUs (Intel Xeon), summing to 4.4 min.", "BoltzTraP2, band interpolation and Boltzmann transport (19 atoms, 6 bands, 413 irreducible k-points): 5 s on 4 vCPUs (Intel Xeon).", "Together these used 71 vCPU-minutes."]}}